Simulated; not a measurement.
{"formula": "BaNbRhAs2", "space_group": "I-4m2", "property": "orbital make-up of the electronic states", "method": {"name": "r²SCAN, with Löwdin's projections of the states", "program": "our DFT code", "known_error": "In our tests on 61 crystals, our DFT code and VASP agreed within 0.05 eV on a centre and 1 point on a share nine times in ten, but another choice of orbitals often changes a share by 10 to 60% of itself, and typically moves a centre by 0.1 eV, or by 0.3 for an early metal's d and 0.7 for a metal's p."}, "notes": ["Our DFT code projects the states on free atoms' orbitals, made orthogonal by Löwdin's method, and our own script averages over energy, so counts and shares are approximate.", "A shell's centre is the mean energy of the middle 80% of its filled states, over all its element's atoms, and its marks are the means around their 10% and 90% points. Its count includes its share of the bonds, so a formally empty shell has one too.", "Energies are from the Fermi level, and states are counted down to −12 eV, or −17 for Ba 5p, Nb 4d, As 4s and As 4p. A shell may have gaps between its marks, so its centre is a mean and needn't be a level. Weight in a distant band can pull a mark far out, and the centre too.", "Densities of states are of both spins, and are converged to about 5%, except beside narrow peaks and in dips. Those at the Fermi level are averaged over about 0.1 eV, so beside a steep edge they take in its tail.", "The rest of the states lies in shells that aren't named, such as most elements' outer s, or in no orbital, as between the atoms. Most metals' empty p shells aren't projected on, so their neighbours' counts and shares take in part of that weight.", "The empty d shell of Ba is projected on for the shares, and not for the counts.", "The d shell of Ba is wide enough to take in part of the neighbours' states, so its weight at the Fermi level can be too high.", "These states are calculated without spin–orbit coupling, which would split Ba 5p."], "structure": {"cell": {"a": 4.099, "c": 13.585}, "sites": [["Ba", "2a", 0, 0, 0], ["Nb", "2c", 0, 0.5, 0.25], ["Rh", "2d", 0, 0.5, 0.75], ["As", "4e", 0, 0, 0.3618]], "relaxed_in": "r²SCAN", "starting_structure": "a calculated one from the Alexandria database"}, "values": {"filled_shells": {"Ba 5p": {"electrons_per_atom": 6.0, "centre_eV": -14.44, "lower_mark_eV": -14.8, "upper_mark_eV": -13.7}, "Nb 4d": {"electrons_per_atom": 4.3, "centre_eV": -2.93, "lower_mark_eV": null, "upper_mark_eV": -0.7}, "Rh 4d": {"electrons_per_atom": 8.4, "centre_eV": -2.76, "lower_mark_eV": -4.8, "upper_mark_eV": -0.9}, "As 4s": {"electrons_per_atom": 1.6, "centre_eV": -11.63, "lower_mark_eV": -12.3, "upper_mark_eV": -8.4}, "As 4p": {"electrons_per_atom": 4.0, "centre_eV": -3.79, "lower_mark_eV": -5.2, "upper_mark_eV": -1.6}}, "states_at_the_fermi_level_per_eV_per_atom": 0.57, "mean_states_per_eV_per_atom_in_ranges_from_the_fermi_level": {"−1.5 to 0 eV": 0.51, "−0.3 to 0 eV": 0.33, "0 to 0.3 eV": 1.34, "0 to 1.5 eV": 0.69}, "shares_at_the_fermi_level_percent": {"Nb 4d": 45, "Rh 4d": 29, "As 4p": 13, "Ba 5d": 8, "As 4s": 1, "the rest": 4}, "states_at_the_fermi_level_per_eV_per_atom_of_its_element": {"Ba 5d": 0.22, "Nb 4d": 1.28, "Rh 4d": 0.81, "As 4s": 0.013, "As 4p": 0.19}}, "ground_state": {"method": "r²SCAN", "program": "our DFT code", "energy_above_hull_meV_per_atom": 25, "magnetic_order": "none"}, "notes_on_the_results": {"notes": ["Part of Nb 4d lies far down, among the s bands, which pull its lower mark down to −7.0 eV, so that isn't given as a value.", "Within 1.5 eV of the Fermi level the density of states, per eV and atom and averaged over about 0.1 eV, is highest (1.64) at +0.20 eV. It stays above half of that from +0.03 to +0.33 eV. Within 1.5 eV of the Fermi level it is lowest (0.29) at −0.25 eV."]}, "run_times": {"this_property": ["Our DFT code, r²SCAN single point with density of states, 2 runs (5 atoms, 9×9×9 k-mesh, 17×17×17 k-mesh for the density of states): 21 to 25 s each on 16 vCPUs (AMD EPYC).", "Of these, the runs added for the analysis of the shells (methods run: r²SCAN) used 5.6 vCPU-minutes.", "Of these, the runs added for the analysis of the Fermi level (methods run: r²SCAN) used 6.7 vCPU-minutes.", "A calculation may also rest on runs that weren't added for it."]}}